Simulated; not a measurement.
{"formula": "SrLa4Ag5", "space_group": "P4/mmm", "property": "plasma frequency and Fermi velocity", "method": {"name": "r²SCAN", "program": "The DFT code and BoltzTraP2 26.3.1", "known_error": "In our tests on 28 metals, its plasma frequencies missed the measured ones by 13% in the median and were mostly too high, most of all in the magnets Fe and FeSn, at 1.7 and 2.6 times the measured."}, "notes": ["BoltzTraP2 interpolated the bands from 507 irreducible k-points. The sums over the Fermi surface are at 300 K, without spin–orbit coupling. The plasma frequency is Drude's, unscreened. All electrons are taken to have one mean free path λ, which isn't calculated. Correlations that make electrons heavier are left out."], "structure": {"cell": {"a": 3.831, "c": 19.195}, "sites": [["Sr", "1a", 0, 0, 0], ["La", "2g", 0, 0, 0.203], ["La", "2g", 0, 0, 0.4016], ["Ag", "1d", 0.5, 0.5, 0.5], ["Ag", "2h", 0.5, 0.5, 0.1098], ["Ag", "2h", 0.5, 0.5, 0.3014]], "relaxed_in": "r²SCAN", "starting_structure": "a calculated one from the Alexandria database"}, "values": {"plasma_frequency_eV": 4.14, "rms_fermi_velocity_1e5_m_per_s": 5.16, "resistivity_times_mean_free_path_1e-16_ohm_m2": 15.2, "lowest_plasma_frequency_eV": 3.24, "highest_plasma_frequency_eV": 4.52, "resistivity_times_mean_free_path_along_best_axis_1e-16_ohm_m2": 12.9, "resistivity_times_mean_free_path_along_worst_axis_1e-16_ohm_m2": 23.6}, "ground_state": {"method": "r²SCAN", "program": "dft", "energy_above_hull_meV_per_atom": 16, "magnetic_order": "none"}, "notes_on_the_results": {"notes": ["The plasma frequency is 4.52 eV in the ab plane and 3.24 along c, with a root mean square of 4.14. On their own k-mesh, these sums have 0.69 states per eV and atom at the Fermi level.", "The resistivity times λ is 12.9 × 10⁻¹⁶ Ω m² in the ab plane and 23.6 along c, with a harmonic mean of 15.2."]}, "run_times": {"this_property": ["r²SCAN single point with band energies (10 atoms, 162 k-points, bands at 44 k-points): 28 s on 4 vCPUs (AMD EPYC).", "r²SCAN single point with band energies, 6 runs (10 atoms, 162 k-points): from 15 s (bands at 98 k-points) to 48 s (bands at 320 k-points) on 16 vCPUs (AMD EPYC), summing to 3.3 min.", "BoltzTraP2, band interpolation and Boltzmann transport, 4 runs (10 atoms): from 5 s (9 bands, 44 irreducible k-points) to 6 s (10 bands, 507 irreducible k-points) on 4 vCPUs (Intel Xeon), summing to 21 s.", "Together these used 56 vCPU-minutes."]}}